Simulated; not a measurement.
{"formula": "InPO4", "space_group": "Cmcm", "property": "point defect", "of": {"defect": "interstitial O"}, "method": {"name": "r²SCAN supercell at one k-point, searched from several starting structures in PBEsol, corrected for its size, and set against HSE06's band edges", "program": "VASP 6.6.1, with our DFT code for the band edges and the permittivity, and pydefect 0.10.1 for the correction", "known_error": "This sort of defect wasn't checked systematically, but donors' levels deeper than 0.1 eV were 0.4 eV from measured ones on average, and anion vacancies' 0.6 eV; formation energies were 0.5 eV off for Schottky and Frenkel pairs, nearly all in halides, and a like calculation of neutral oxygen vacancies was 0.8 eV off."}, "notes": ["Charges from 0 to −2 were calculated, in a supercell of 96 atoms whose images lie 10.7 Å apart. There, at one mean-value k-point, away from Γ, VASP relaxed nine defect structures with PBEsol, and then, with r²SCAN, the best at each charge that the defect held. A relaxation stops, often at its first step in the second functional, once it is predicted to gain under 4 meV more in the first or 8 meV in the second, and that gain is counted. One that runs out of steps may have up to 50 meV left. The size correction (after Kumagai and Oba) uses a static permittivity of 6.1 to 11.8 by axis.", "O₂ is taken as no richer than at 1000 K and 1 bar, and all else is at 0 K.", "Only its likeliest places were calculated, so a lower one may have been missed. Only the nearest neighbours are listed, so longer bonds may be left out. HSE06 often makes so wide a gap too narrow, by a few tenths of an eV or, in the widest, by over 2 eV, so levels may lie further from one edge or both than is given, and one just inside the true gap may be missed. The edges' error also passes into the formation energies of charged states, and of those with a shallow or localised carrier.", "The remaining notes are on the crystal's structure and ground state.", "The gap in r²SCAN is typically 20 to 30% too narrow, by our tests."], "structure": {"cell": {"a": 5.334, "b": 8.029, "c": 6.813}, "sites": [["In", "4a", 0, 0, 0], ["P", "4c", 0, 0.3528, 0.25], ["O", "8f", 0, 0.2537, 0.0609], ["O", "8g", 0.239, 0.4666, 0.25]], "relaxed_in": "r²SCAN", "starting_structure": "a measured one from the Crystallography Open Database"}, "values": {"host_band_gap_eV": 4.46, "stable_charges": [0, -2], "further_charges_may_be_stable": true, "transition_levels": [{"charges": "0/-2", "above_valence_band_eV": 3.22, "below_conduction_band_eV": 1.24}], "formation_energy_with_fermi_level_at_valence_band_top_eV": {"0": 3.56, "-1": 7.3, "-2": 9.99}, "formation_energy_with_fermi_level_in_mid_gap_eV": 3.56, "growth_for_these_energies": {"favours_the_defect": "most", "chemical_potentials_from_elements_at_0_K_eV": {"O": -1.1}, "in_equilibrium_with": ["O₂ gas at 1000 K and 1 bar"]}, "opposite_growth": {"chemical_potentials_from_elements_at_0_K_eV": {"O": -3.19}, "in_equilibrium_with": ["solid InP from the Materials Project"], "adds_to_formation_energy_eV": 2.09}}, "ground_state": {"method": "r²SCAN", "program": "our DFT code", "energy_above_hull_meV_per_atom": 0, "magnetic_order": "none"}, "notes_on_the_results": {"notes": ["Aligned by the mean electrostatic potential, HSE06's valence-band top lies 0.84 eV below r²SCAN's, and its conduction-band bottom 0.30 eV above r²SCAN's, whose gap is 3.32 eV with the supercell's settings. Unless it is said below, a deep level stays put while those edges move, so its depth changes by that edge's shift.", "The level (0/−2) takes more than one electron at once (negative U), and there the charge −1 lies 0.53 eV higher.", "At a charge of −2, it has 1 P at 1.66 Å and 2 In at 2.16 Å. At a charge of 0, it has 1 O at 1.46 Å and 1 P at 1.58 Å.", "From its element at 0 K, whatever else that would form, it costs 1.10 eV less.", "No run was made at a positive charge, since the search stops where PBEsol shows no level of the defect's own for more holes, so such a state isn't ruled out."]}, "run_times": {"this_property": ["Our DFT code, r²SCAN single point (12 atoms, 60 k-points): 4 s on 4 vCPUs (AMD EPYC).", "Our DFT code, HSE06 single point with band energies (12 atoms, 48 k-points, bands at 1 k-point): 19 s on 16 vCPUs (AMD EPYC).", "Our DFT code, r²SCAN single point with band energies (12 atoms, 180 k-points, bands at 4 k-points): 6 s on 4 vCPUs (AMD EPYC).", "Our DFT code, r²SCAN DFPT Γ-point phonons, permittivity and Born charges with their ground state (12 atoms, 60 k-points, further k-points of its own for the field's response): 15 s on 16 vCPUs (AMD EPYC).", "pydefect, finite-size charge corrections, 6 runs: 2 to 3 s each on 4 vCPUs (AMD EPYC), summing to 14 s.", "Its runs, timed or not, include those on the perfect crystal, and any on an element, but not those behind its hull of competing phases."]}}